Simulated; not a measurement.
{"formula": "La3P2O", "space_group": "Pnma", "property": "plasma frequency and Fermi velocity", "method": {"name": "r²SCAN", "program": "The DFT code and BoltzTraP2 26.3.1", "known_error": "In our tests on 28 metals, its plasma frequencies missed the measured ones by 13% in the median and were mostly too high, most of all in the magnets Fe and FeSn, at 1.7 and 2.6 times the measured."}, "notes": ["BoltzTraP2 interpolated the bands from 180 irreducible k-points. The sums over the Fermi surface are at 300 K, without spin–orbit coupling. The plasma frequency is Drude's, unscreened. All electrons are taken to have one mean free path λ, which isn't calculated. Correlations that make electrons heavier are left out."], "values": {"plasma_frequency_eV": 1.83, "rms_fermi_velocity_1e5_m_per_s": 2.0, "resistivity_times_mean_free_path_1e-16_ohm_m2": 31.3, "lowest_plasma_frequency_eV": 1.17, "highest_plasma_frequency_eV": 2.69, "resistivity_times_mean_free_path_along_best_axis_1e-16_ohm_m2": 15.4, "resistivity_times_mean_free_path_along_worst_axis_1e-16_ohm_m2": 68.0}, "structure": {"cell": {"a": 11.718, "b": 4.183, "c": 12.23}, "sites": [["La", "4c", 0.0635, 0.25, 0.1345], ["La", "4c", 0.2275, 0.25, 0.8063], ["La", "4c", 0.3753, 0.25, 0.0672], ["P", "4c", 0.3205, 0.25, 0.4902], ["P", "4c", 0.496, 0.25, 0.8123], ["O", "4c", 0.2479, 0.25, 0.2111]], "relaxed_in": "r²SCAN", "starting_structure": "a calculated one from the Alexandria database"}, "ground_state": {"method": "r²SCAN", "program": "dft", "energy_above_hull_meV_per_atom": 53, "magnetic_order": "none"}, "notes_on_the_results": {"notes": ["The plasma frequency is 2.69 eV along b, 1.21 along a and 1.17 along c, with a root mean square of 1.83. On their own k-mesh, these sums have 0.80 states per eV and atom at the Fermi level.", "The resistivity times λ is 15.4 × 10⁻¹⁶ Ω m² along b, 62.3 along a and 68.0 along c, with a harmonic mean of 31.3."]}, "run_times": {"this_property": ["r²SCAN single point with band energies, 5 runs (24 atoms, 84 k-points): from 42 s (bands at 32 k-points) to 1.9 min (bands at 320 k-points) on 16 vCPUs, summing to 5.5 min.", "BoltzTraP2, band interpolation and Boltzmann transport, 3 runs (24 atoms, 8 bands): from 2 s (78 irreducible k-points) to 3 s (180 irreducible k-points) on 4 vCPUs (AMD EPYC), summing to 8 s.", "Together these used 89 vCPU-minutes."]}}